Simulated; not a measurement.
{"formula": "Na2NpN3", "space_group": "C2/m", "property": "Bader charges", "method": {"name": "r²SCAN, with Bader's analysis of the density", "program": "our DFT code", "known_error": "In our tests on over 100 crystals, our DFT code's and VASP's mean charges of an element differed by 0.01 e in the median, and by about 0.3 e at most, in perchlorates, where our DFT code's match a calculation with all the electrons."}, "notes": ["A Bader charge is not an oxidation state: in a salt it's usually smaller, and in an alloy it also counts how the atoms share the space.", "Our own script averages the atoms' charges, and gives any maximum of the density on a bond between two like atoms of a non-metal or metalloid to those atoms.", "The values leave out spin–orbit coupling.", "The remaining notes are on the crystal's structure and ground state.", "With spin–orbit coupling a gap in r²SCAN is usually too narrow, so it needn't be nearer the real one than the gap without."], "values": {"mean_charges_e": {"Na": 0.85, "Np": 2.36, "N": -1.35}, "mean_basin_volumes_Å3": {"Na": 8.8, "Np": 14.8, "N": 17.2}}, "structure": {"cell": {"a": 6.031, "b": 9.969, "c": 6.012, "beta": 111.77}, "sites": [["Na", "2a", 0, 0, 0], ["Na", "2d", 0, 0.5, 0.5], ["Na", "4g", 0, 0.3427, 0], ["Np", "4h", 0, 0.1684, 0.5], ["N", "4i", 0.1815, 0, 0.6985], ["N", "8j", 0.2582, 0.1968, 0.3099]], "relaxed_in": "r²SCAN", "starting_structure": "a calculated one from the Alexandria database"}, "ground_state": {"method": "r²SCAN", "program": "our DFT code", "energy_above_hull_meV_per_atom": 50, "magnetic_order": "none"}, "notes_on_the_results": {"notes": ["The remaining notes are on the crystal's structure and ground state.", "At its size, the gap in r²SCAN is typically 20 to 40% too narrow, by our tests, and can be under half the real one."]}, "run_times": {"this_property": ["Our DFT code, r²SCAN single point with Bader charges (12 atoms, 216 k-points): 25 s on 4 vCPUs (AMD EPYC)."]}}